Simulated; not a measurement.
{"formula": "EuF2", "space_group": "Fm-3m", "property": "relaxed structure and ground state", "method": {"name": "r²SCAN+D4", "program": "dft", "in_general": "The crystal is relaxed with density functional theory in a plane-wave PAW code, using r²SCAN+D4, with spin. That is r²SCAN, a meta-GGA functional, with the D4 correction for dispersion forces. DFT starts from a learned potential's guess (PET-MAD or PET-OMat) where that lies near the starting structure, and from the starting structure too where the guess goes far. A few collinear magnetic orders are tried wherever a moment survives, and the relaxation keeps the starting symmetry unless such an order lowers it. All this is at 0 K, for perfectly ordered crystals, without zero-point energy, spin–orbit coupling or a Hubbard U. D4 adds an attraction between pairs of atoms, whose strength goes by their elements, their numbers of neighbours and their estimated charges, and a term for triples. For many elements the pairs' strength can change abruptly with the number of neighbours, which put steps of up to 40 meV per atom in the energies of their measured crystals as we scaled the cells. Such steps turned up with Be, Na, Mg, K, Ca, Cr, Mn, Fe, Co, Ni, Rb, Sr, Tc, Ru, Pd, In, Sn, Cs, Ba, Eu, Re, Os, Tl and Pb, though seldom with some of them. Smaller ones, of up to about 7 meV per atom, also turned up with some of the other elements, most often Mo and W.", "caveats": ["r²SCAN can make the volume of a compound of divalent Eu 5% too small. It also binds trivalent Eu too weakly, by about 0.6 eV for each Eu atom beyond its usual error, in our test against measurement.", "The ground state's runs didn't search the filling of the open d or f shell, so a state of lower energy, perhaps with a gap, may have been missed."]}, "notes": ["r²SCAN can make the volume of a compound of divalent Eu 5% too small. It also binds trivalent Eu too weakly, by about 0.6 eV for each Eu atom beyond its usual error, in our test against measurement.", "The dispersion term of r²SCAN+D4 can change abruptly with an atom's number of neighbours. As we scaled measured crystals' cells, this put steps of up to 4 meV per atom in the energies of some with Eu. We didn't check this crystal or its elements' references for such a step. One could make its cell and energy wrong."], "caution": "Some of these results are doubtful; see the notes after them.", "values": {"volume_Å3_per_atom": 16.22, "density_g_per_cm3": 6.48, "formation_energy_eV_per_atom": -4.121, "band_gap_eV": 0.06, "least_direct_gap_eV": 0.15, "magnetic_order": "ferromagnetic", "net_spin_moment_μB_per_formula_unit": 7.0, "largest_atomic_spin_moment_μB": 6.78}, "structure": {"cell": {"a": 5.795}, "sites": [["Eu", "4a", 0, 0, 0], ["F", "8c", 0.25, 0.25, 0.25]], "relaxed_in": "r²SCAN+D4", "starting_structure": "a measured one from the Crystallography Open Database", "before_relaxation": {"space_group": "Fm-3m", "cell": {"a": 5.796}, "sites": [["Eu", "4a", 0, 0, 0], ["F", "8c", 0.25, 0.25, 0.25]]}}, "measured": ["Measured at an unlisted temperature: a = 5.796 Å (Naturwissenschaften 26, 495, 1938; COD 1010395). Cells that old were often given in kX units, and so may be 0.2% too short. The relaxed volume is 0.1% smaller."], "notes_on_the_results": {"notes": ["Relaxed EuF₂: space group Fm-3m, 3 atoms in the primitive cell, 16.22 Å³ per atom, 6.48 g/cm³", "Neighbours: Eu has 8 F at 2.51 Å [EuF₈ cube]. F has 4 Eu at 2.51 Å.", "Formation energy: −4.121 eV per atom, from distorted bcc Eu (space group Cmme, antiferromagnetic in r²SCAN+D4) and F₂ molecules.", "Magnetism: undecided, since the lowest states are too close to rank with confidence. One has opposed spins and no net moment, and the results here are for another, which is ferromagnetic, with a net moment of 7.00 μB per formula unit (μ₀M = 1.677 T). The moments within atomic spheres, whose radii are about 0.4 of each atom's shortest bond and so grow with it, are Eu 6.78 μB.", "This is the lowest state found from four collinear starts. On the structure relaxed from parallel spins, rougher runs with fewer k-points give the states these energies in meV per Eu, by the share of Eu–Eu pairs that are opposed: parallel, 0; half at 4.10 Å and all at 5.79 Å, +1.2; 2/3 at 4.10 Å and 1/3 at 5.79 Å, +1.8; 2/3 at 4.10 Å and none at 5.79 Å, +1.8. With the full k-points, and relaxed only where that promised a gain, the best other state lies 1.3 meV per Eu higher. The gap depends on the order: in r²SCAN+D4 and on the same k-points, the other state, with opposed spins and no net moment, has a gap of 0.30 eV.", "Band gap (r²SCAN+D4): 0.06 eV, indirect, from X to Γ. Both edges belong to the majority spin. The least direct gap within one spin is 0.15 eV, at Γ. But r²SCAN puts europium's filled 4f states too high, so the real gap may be much wider."], "on_the_method": {"caveats": ["The least direct gap within one spin is 0.15 eV, at Γ. But r²SCAN puts europium's filled 4f states too high, so the real gap may be much wider."]}}, "run_times": {"this_calculation": ["r²SCAN+D4 single point, 7 runs (spin-polarised): from 3 s (3 atoms, 6×6×6 k-mesh) to 14 s (12 atoms, 128 k-points, light settings) on 4 vCPUs (Intel Xeon), summing to 42 s.", "r²SCAN+D4 single point, 2 runs (spin-polarised): 37 s (6 atoms, 2,048 k-points) and 83 s (12 atoms, 1,024 k-points) on 16 vCPUs (Intel Xeon).", "r²SCAN+D4 relaxation (3 atoms, 9×9×9 k-mesh, spin-polarised, 4 steps): 12 s on 4 vCPUs (Intel Xeon).", "r²SCAN+D4 relaxation (3 atoms, 16×16×16 k-mesh, spin-polarised, 2 steps): 23 s on 16 vCPUs (Intel Xeon).", "r²SCAN+D4 single point with band energies, 2 runs (3 atoms, 16×16×16 k-mesh, spin-polarised): 14 s (bands at 5 k-points) and 17 s (bands at 145 k-points) on 4 vCPUs (Intel Xeon).", "Together these used 44 vCPU-minutes."]}}